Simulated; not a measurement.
{"formula": "Ce3Tl5", "space_group": "Cmcm", "property": "orbital make-up of the electronic states", "method": {"name": "r²SCAN, with Löwdin's projections of the states", "program": "our DFT code", "known_error": "In our tests on 61 crystals, our DFT code and VASP agreed within 0.05 eV on a centre and 1 point on a share nine times in ten, but another choice of orbitals often changes a share by 10 to 60% of itself, and typically moves a centre by 0.1 eV, or by 0.3 for an early metal's d and 0.7 for a metal's p."}, "notes": ["Our DFT code projects the states on free atoms' orbitals, made orthogonal by Löwdin's method, and our own script averages over energy, so counts and shares are approximate.", "A shell's centre is the mean energy of the middle 80% of its filled states, over all its element's atoms, and its marks are the means around their 10% and 90% points. Its count includes its share of the bonds, so a formally empty shell has one too.", "Energies are from the Fermi level, and states are counted down to −12 eV, or −17 for Ce 5d, Tl 6s and Tl 6p. A shell may have gaps between its marks, so its centre is a mean and needn't be a level. Weight in a distant band can pull a mark far out, and the centre too.", "Densities of states are of both spins, and are converged to about 5%, except beside narrow peaks and in dips. Those at the Fermi level are averaged over about 0.1 eV, so beside a steep edge they take in its tail.", "The rest of the states lies in shells that aren't named, such as most elements' outer s, or in no orbital, as between the atoms. Most metals' empty p shells aren't projected on, so their neighbours' counts and shares take in part of that weight.", "The d shell of Ce is wide enough to take in part of the neighbours' states, so its weight in the filled states and at the Fermi level can be too high.", "These states are calculated without spin–orbit coupling, which would split Ce 4f and Tl 6p.", "The remaining notes are on the crystal's structure and ground state.", "r²SCAN leaves the 4f electron of trivalent Ce at the Fermi level, which can make an insulator a metal. A partly filled 4f shell has several states in r²SCAN, and a calculation can end in one that is up to 0.1 eV per atom above the lowest.", "r²SCAN can give a metal moments that are too large, or that the real one lacks, and can choose the wrong order."], "caution": "The crystal's structure or ground state is in some doubt; see the notes after the results.", "values": {"filled_shells": {"Ce 5d": {"electrons_per_atom": 2.1, "centre_eV": -1.84, "lower_mark_eV": -7.0, "upper_mark_eV": -0.2}, "Ce 4f": {"electrons_per_atom": 1.2, "centre_eV": -0.47, "lower_mark_eV": -0.9, "upper_mark_eV": -0.2}, "Tl 6s": {"electrons_per_atom": 1.3, "centre_eV": -6.38, "lower_mark_eV": -8.6, "upper_mark_eV": -4.0}, "Tl 6p": {"electrons_per_atom": 1.9, "centre_eV": -1.92, "lower_mark_eV": -6.8, "upper_mark_eV": -0.4}}, "states_at_the_fermi_level_per_eV_per_atom": 0.7, "mean_states_per_eV_per_atom_in_ranges_from_the_fermi_level": {"−1.5 to 0 eV": 1.09, "−0.3 to 0 eV": 0.92, "0 to 0.3 eV": 0.75, "0 to 1.5 eV": 2.49}, "shares_at_the_fermi_level_percent": {"Ce 5d": 44, "Tl 6p": 30, "Ce 4f": 21, "Tl 6s": 2, "the rest": 3}, "states_at_the_fermi_level_per_eV_per_atom_of_its_element": {"Ce 5d": 0.82, "Ce 4f": 0.38, "Tl 6s": 0.028, "Tl 6p": 0.33}}, "structure": {"cell": {"a": 10.436, "b": 8.433, "c": 10.64}, "sites": [["Ce", "4c", 0, 0.1224, 0.25], ["Ce", "8e", 0.2957, 0, 0], ["Tl", "4c", 0, 0.5055, 0.25], ["Tl", "8f", 0, 0.1973, 0.5464], ["Tl", "8g", 0.2159, 0.7864, 0.25]], "relaxed_in": "r²SCAN", "starting_structure": "a calculated one from the Open Quantum Materials Database"}, "ground_state": {"method": "r²SCAN", "program": "our DFT code", "energy_above_hull_meV_per_atom": 0, "magnetic_order": "antiferromagnetic", "kind_of_order_is_decided_in_this_method": false}, "notes_on_the_results": {"notes": ["Within 1.5 eV of the Fermi level the density of states, per eV and atom and averaged over about 0.1 eV, is highest (7.32) at the upper end of that range. Within 1.5 eV of the Fermi level it is lowest (0.51) at the lower end of that range.", "The remaining notes are on the crystal's structure and ground state.", "The magnetic order is undecided, since the lowest states are too close to rank with confidence."]}, "run_times": {"this_property": ["Our DFT code, r²SCAN single point with density of states, with its SCF unconverged, 2 runs (16 atoms, 700-point k-mesh for the density of states, spin-polarised): 10 min (144 k-points) and 19 min (320 k-points) on 16 vCPUs (AMD EPYC).", "Our DFT code, r²SCAN single point with density of states, 2 runs (16 atoms, 700-point k-mesh for the density of states, spin-polarised): 13 min (144 k-points) and 36 min (320 k-points) on 32 vCPUs.", "Together these used 34 vCPU-hours."]}}